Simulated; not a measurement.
{"formula": "Rb2PuS3", "space_group": "C2/m", "property": "band gap", "method": {"name": "HSE06, without phonons or spin–orbit coupling", "program": "dft", "known_error": "We have no test on such magnets, and in our tests on four magnetic dioxides of actinides HSE06 missed the measured gap by 0.3 eV on average."}, "notes": ["The least direct gap is taken within one spin.", "Spin–orbit coupling, which is left out, splits a partly filled f shell, and may change this gap markedly.", "Coordinates of k are in the reciprocal axes of the conventional cell.", "The remaining notes are on the crystal's structure and ground state.", "A partly filled 5f shell has several states in r²SCAN, and a calculation can end in one that is up to 0.1 eV per atom above the lowest, with another gap and another ranking of the magnetic orders.", "r²SCAN puts the filled 5f levels of plutonium too high and the empty ones too low, so the real gap may be much wider than r²SCAN's.", "r²SCAN+rVV10 can choose the wrong magnetic order, or give one to a crystal that really has none."], "caution": "The crystal's structure or ground state is in some doubt; see the notes after the results.", "structure": {"cell": {"a": 7.323, "b": 12.767, "c": 7.966, "beta": 108.41}, "sites": [["Rb", "2a", 0, 0, 0], ["Rb", "2d", 0, 0.5, 0.5], ["Rb", "4g", 0, 0.3499, 0], ["Pu", "4h", 0, 0.1679, 0.5], ["S", "4i", 0.1827, 0, 0.6931], ["S", "8j", 0.2398, 0.1929, 0.2998]], "relaxed_in": "r²SCAN+rVV10", "starting_structure": "a calculated one from the Alexandria database"}, "values": {"band_gap_eV": 1.61, "gap_type": "indirect", "valence_top_at": "zone-boundary point k = (0, 1, 0)", "conduction_bottom_at": "Γ", "least_direct_gap_eV": 1.72, "least_direct_gap_at": "zone-boundary point k = (0, 0, 0.5)", "band_gap_with_spin_orbit_eV": null}, "ground_state": {"method": "r²SCAN+rVV10", "program": "dft", "energy_above_hull_meV_per_atom": 0, "band_gap_eV": 0.67, "band_gap_with_spin_orbit_eV": 0.54, "magnetic_order": "ferromagnetic", "kind_of_order_is_decided_in_this_method": false}, "notes_on_the_results": {"notes": ["Both edges belong to the majority spin.", "HSE06 with spin–orbit coupling isn't set up here for magnets. The change that the coupling makes in r²SCAN+rVV10 would leave a gap of 1.49 eV, but what it does to this partly filled shell there needn't hold in HSE06.", "The remaining notes are on the crystal's structure and ground state.", "The ground state's moments on plutonium are the spins alone, without the orbital moments that spin–orbit coupling brings. The real moments on plutonium, and their order, may be quite different, or they may vanish.", "The magnetic order is undecided, since the lowest states are too close to rank with confidence.", "A run with spin–orbit coupling can settle in several states, so it was started both afresh and from the saved density of a run without the coupling. The start from the density gives the values with the coupling, since it ended 9 meV per Pu atom below the fresh start, which had a gap of 0.48 eV. These starts can't rule out a still lower state. Each run that read the density was on the DFT code, and its time includes a repeat of the run that saved it."]}, "run_times": {"this_property": ["HSE06 single point with band energies, 2 runs (12 atoms, 3×3×3 k-mesh, bands at 7 k-points, spin-polarised): 9.3 to 12 min each on 16 vCPUs.", "PBEsol+U single point, 2 runs (12 atoms, 8 k-points, spin-polarised): 13 to 90 s each on 4 vCPUs (Intel Xeon).", "PBEsol+U search for the lowest filling of the orbitals (12 atoms, 8 k-points, spin-polarised, light settings): 3.8 min on 4 vCPUs (Intel Xeon).", "Together these used 6.1 vCPU-hours."]}}